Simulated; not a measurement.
{"formula": "WMo3S8", "space_group": "P-6m2", "property": "Seebeck coefficient against doping and temperature", "of": {"carriers": "electrons"}, "method": {"name": "Boltzmann equation at a constant relaxation time, on HSE06's bands with spin–orbit coupling, as our own script fitted them to its levels and r²SCAN's", "program": "The DFT code and BoltzTraP2 26.3.1", "known_error": "In our tests on 16 doped crystals with gaps under 1 eV in r²SCAN, it missed 66 measured coefficients by 20 μV/K in the median, and nine in ten by under 70."}, "notes": ["BoltzTraP2 interpolated the bands from 56 k-points that symmetry leaves distinct, and misses further points near the edges by about 14 meV.", "Each mass is that of one parabolic band with as many electrons and the same conductivity or Seebeck coefficient.", "The values without an axis are for grains of all orientations side by side.", "While one sign of carrier conducts, the coefficient depends on how the relaxation time changes with energy, and not on its length. The second set of values has scattering in proportion to the density of states, which in doped crystals missed measurements by more, nearly always falling short, and sometimes had the wrong sign.", "The highest power factor is sought among the dopings of 10¹⁷ to 10²¹ per cm³ that give the coefficient the carriers' own sign, and leave the Fermi level within 0.5 eV of the gap.", "Doping only moves the Fermi level in the static crystal's bands, which is crude at 10²¹ per cm³. Phonon drag and polarons are left out, and whether the crystal can be so doped or so heated isn't calculated."], "caution": "Some of these results are doubtful; see the notes after them.", "structure": {"cell": {"a": 3.172, "c": 24.897}, "sites": [["W", "1a", 0, 0, 0], ["Mo", "1b", 0, 0, 0.5], ["Mo", "2h", "1/3", "2/3", 0.2503], ["S", "2g", 0, 0, 0.1878], ["S", "2g", 0, 0, 0.3128], ["S", "2h", "1/3", "2/3", 0.0627], ["S", "2h", "1/3", "2/3", 0.4375]], "relaxed_in": "r²SCAN+rVV10", "starting_structure": "a calculated one from the Alexandria database"}, "values": {"seebeck_coefficient_microvolt_per_K": null}, "ground_state": {"method": "r²SCAN+rVV10", "program": "dft", "energy_above_hull_meV_per_atom": 0, "magnetic_order": "none"}, "notes_on_the_results": {"notes": ["The interpolation misses further points near the edges by about 14 meV, which is more than our check allows. So the figures are only a guide, and aren't counted as this crystal's values.", "The bands are r²SCAN's, corrected by a fit to HSE06's own levels at 36 k-points. Near the edges the fit misses a point that is left out of it by about 2 meV, on average.", "The bands have a gap of 1.38 eV, against a gap of 1.01 eV in r²SCAN with spin–orbit coupling.", "Within 0.3 eV of their bottom, the conduction bands have minima at K (2 valleys, shared by 3 bands of one spin), at H (2 valleys), at H (2 valleys, with one spin, 0.02 eV higher), at a point near k = (0.18, 0.17, 0) (6 valleys, 0.05 eV higher) and further off at other points. Here k is in the reciprocal axes of the conventional cell. Valleys with a barrier of under 15 meV between them count as one. Where the coupling parts the spins, a valley that is named for a point may lie beside it.", "The undoped values hang on the gap, and the coefficient above all on the assumption that electrons and holes have the same relaxation time. At 900 K the two sets disagree even in its sign, so the bands alone don't settle it. At 900 K they hold only for a perfect crystal, since a real one's defects can outnumber so few carriers. At 300 and 600 K the gap is too wide for the sums to give them.", "The remaining notes are on the crystal's structure and ground state.", "The crystal's relaxation began in space group P3m1 with 12 atoms in the primitive cell, and ended within 0.03 Å of the higher symmetry of space group P-6m2.", "At its size, the gap in r²SCAN+rVV10 is typically 20 to 40% too narrow, by our tests, and can be under half the real one."]}, "run_times": {"this_property": ["r²SCAN single point, 2 runs (12 atoms): 7 s (49 k-points) and 17 s (288 k-points) on 4 vCPUs (AMD EPYC).", "r²SCAN single point with band energies, 3 runs (12 atoms, 49 k-points): from 9 s (bands at 8 k-points) to 18 s (bands at 53 k-points) on 4 vCPUs (AMD EPYC), summing to 37 s.", "r²SCAN+SOC single point with band energies, 2 runs (12 atoms, 49 k-points): 20 s (bands at 38 k-points) and 26 s (bands at 65 k-points) on 16 vCPUs (AMD EPYC).", "r²SCAN+SOC single point with band energies (12 atoms, 49 k-points, bands at 6 k-points): 23 s on 4 vCPUs (AMD EPYC).", "Gaussian-process model of a hybrid's correction to the bands, 3 runs: 1 to 2 s each on 4 vCPUs (AMD EPYC), summing to 5 s.", "HSE06+SOC single point with band energies, 2 runs (12 atoms, 27 k-points, light settings): 3.2 min (bands at 18 k-points) and 3.3 min (bands at 12 k-points) on 16 vCPUs (AMD EPYC).", "BoltzTraP2, band interpolation and Boltzmann transport (12 atoms, 24 bands, 56 irreducible k-points): 4 s on 4 vCPUs (AMD EPYC).", "BoltzTraP2, band interpolation and search for valleys (12 atoms, 24 bands, 56 irreducible k-points): 2 s on 4 vCPUs (AMD EPYC).", "Together these used 2.0 vCPU-hours."]}}